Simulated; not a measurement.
{"formula": "ZrHSI", "space_group": "R3m", "property": "one free layer's structure and bands, and the energy to peel it off the crystal", "method": {"name": "r²SCAN+rVV10", "program": "dft", "known_error": "In our tests its exfoliation energies lay within the wide scatter of measurements for three crystals and 35% under the one measurement for a fourth, the gaps of 11 monolayers were on average a fifth narrower than tunnelling spectra give on a substrate (which itself narrows them), and the ionisation energies of three dichalcogenides were within 0.15 eV of the usual values on a substrate, so that with the narrow gaps their affinities came out 0.4 to 0.6 eV too large, while wide-gap BN's ionisation energy was 1.5 eV too small."}, "notes": ["A layer's two faces differ, and the crystal's layers all point one way, so the free layer's energy includes that of the field across it, which the crystal lacks.", "Here k is in the reciprocal vectors of the layer's cell.", "The layer is polar, so its ionisation energies and affinities are for its lower face and then its upper one, by the heights in its structure.", "The layer's values leave out spin–orbit coupling, which can narrow a gap by several tenths of an eV, and move its edges, where they have I states.", "The shortest contact between the crystal's layers is S–I.", "The layer was relaxed with about 14 Å of vacuum between its images, keeping its symmetry, and wasn't tested for distortions or unstable vibrations. Its cell is converged to about 0.3% by its stress, with any steps made between relaxations in fixed cells.", "The space group and the ground state are the bulk crystal's, as are the sizes of the errors in the later notes, though their warnings about the method hold for the layer too.", "The remaining notes are on the crystal's structure and ground state.", "The gap in r²SCAN+rVV10 is typically 20 to 30% too narrow, by our tests."], "caution": "Some of these results are doubtful; see the notes after them.", "structure": {"free_layer": {"layer_group_in_its_standard_setting": "p3m1", "cell": {"a": 3.653, "b": 3.653, "gamma": 120.0}, "columns": ["element", "x", "y", "height_Å"], "atoms": [["Zr", 0.3333, 0.6667, -0.347], ["H", 0.6667, 0.3333, -0.144], ["S", 0.0, 0.0, -1.837], ["I", 0.0, 0.0, 1.837]], "relaxed_in": "r²SCAN+rVV10"}, "bulk_crystal": {"cell": {"a": 3.646, "c": 20.593}, "sites": [["Zr", "3a", 0, 0, 0], ["H", "3a", 0, 0, 0.3416], ["S", "3a", 0, 0, 0.5928], ["I", "3a", 0, 0, 0.771]], "relaxed_in": "r²SCAN+rVV10", "starting_structure": "a calculated one from the Alexandria database"}}, "values": {"exfoliation_energy_meV_per_Å2": 26.2, "exfoliation_energy_meV_per_atom": 75, "exfoliation_energy_from_a_better_stacking_meV_per_Å2": 27.3, "layer_band_gap_eV": 2.31, "layer_gap_is_direct": null, "layer_least_direct_gap_eV": 2.33, "layer_least_direct_gap_at": "a point 0.2 of the way from Γ to K", "layer_ionisation_energy_eV": [6.93, 4.98], "layer_electron_affinity_eV": [4.62, 2.67], "layer_step_in_vacuum_level_eV": 1.95, "layer_magnetic_order": "none", "layer_thickness_between_outermost_nuclei_Å": 3.67, "layer_strain_when_freed_percent": 0.2, "layer_spacing_in_the_crystal_Å": 6.86, "shortest_contact_between_layers_Å": 3.83}, "ground_state": {"method": "r²SCAN+rVV10", "program": "dft", "energy_above_hull_meV_per_atom": 0, "magnetic_order": "none"}, "notes_on_the_results": {"notes": ["By an estimate from runs of rigid layers, whose atoms were then relaxed, the crystal would gain 1.1 meV/Å² by sliding its layers to another stacking.", "The layer's gap comes out indirect, with its valence top at a point 0.2 of the way from Γ to K and its conduction bottom at a point near k = (0.11, 0.08), but by under 0.1 eV, too little for the method to settle.", "The layer's gap in HSE06 isn't given, since that is set up only for a layer with a gap of its own whose two faces' vacuum levels differ by under 0.5 eV.", "In the DFT code's r²SCAN+rVV10, with no dipole correction, the layer's gap is 2.29 eV with spin–orbit coupling and 2.34 eV without. Without the dipole correction, the field of the layer's images can move both these results, so neither can be set against the 2.31 eV that it has with that correction.", "The gap with spin–orbit coupling isn't given as a value, since its run lacks a dipole correction."]}, "run_times": {"this_property": ["r²SCAN+rVV10 single point, 8 runs (4 atoms): from 6 s (49 k-points, cell with vacuum) to 11 s (196 k-points) on 4 vCPUs (Intel Xeon), summing to 60 s.", "r²SCAN+rVV10 relaxation in a fixed cell, 4 runs (4 atoms): from 8 s (49 k-points, cell with vacuum, 4 steps) to 11 s (49 k-points, cell with vacuum, 5 steps) on 4 vCPUs (Intel Xeon), summing to 38 s.", "r²SCAN+rVV10 single point with band energies, 4 runs (4 atoms, 49 k-points, cell with vacuum): from 9 s (bands at 20 k-points) to 12 s (bands at 39 k-points) on 4 vCPUs (Intel Xeon), summing to 43 s.", "r²SCAN+rVV10+SOC single point with band energies (4 atoms, 36 k-points, bands at 12 k-points, cell with vacuum): 13 s on 4 vCPUs (Intel Xeon).", "Together these used 10 vCPU-minutes."]}}